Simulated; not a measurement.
{"formula": "Zr3Al5", "space_group": "I4/mmm", "property": "plasma frequency and Fermi velocity", "method": {"name": "r²SCAN", "program": "The DFT code and BoltzTraP2 26.3.1", "known_error": "In our tests on 28 metals, its plasma frequencies missed the measured ones by 13% in the median and were mostly too high, most of all in the magnets Fe and FeSn, at 1.7 and 2.6 times the measured."}, "notes": ["BoltzTraP2 interpolated the bands from 335 irreducible k-points. The sums over the Fermi surface are at 300 K, without spin–orbit coupling. The plasma frequency is Drude's, unscreened. All electrons are taken to have one mean free path λ, which isn't calculated. Correlations that make electrons heavier are left out."], "caution": "The crystal's structure or ground state is in some doubt; see the notes after the results.", "structure": {"cell": {"a": 4.132, "c": 17.085}, "sites": [["Zr", "2a", 0, 0, 0], ["Zr", "4e", 0, 0, 0.2412], ["Al", "2b", 0, 0, 0.5], ["Al", "8g", 0, 0.5, 0.1233]], "relaxed_in": "r²SCAN", "starting_structure": "a calculated one from the Alexandria database"}, "values": {"plasma_frequency_eV": 4.21, "rms_fermi_velocity_1e5_m_per_s": 5.46, "resistivity_times_mean_free_path_1e-16_ohm_m2": 15.8, "lowest_plasma_frequency_eV": 3.31, "highest_plasma_frequency_eV": 4.59, "resistivity_times_mean_free_path_along_best_axis_1e-16_ohm_m2": 13.5, "resistivity_times_mean_free_path_along_worst_axis_1e-16_ohm_m2": 24.3}, "ground_state": {"method": "r²SCAN", "program": "dft", "energy_above_hull_meV_per_atom": 89, "magnetic_order": "none"}, "notes_on_the_results": {"notes": ["The plasma frequency is 4.59 eV in the ab plane and 3.31 along c, with a root mean square of 4.21. On their own k-mesh, these sums have 0.41 states per eV and atom at the Fermi level.", "The resistivity times λ is 13.5 × 10⁻¹⁶ Ω m² in the ab plane and 24.3 along c, with a harmonic mean of 15.8.", "The remaining notes are on the crystal's structure and ground state.", "Another structure of this formula, one built by analogy with a form of Zr₃Ga₅, in space group Cmcm, lies 58 meV per atom below the crystal."]}, "run_times": {"this_property": ["r²SCAN single point with band energies, 2 runs (8 atoms, 400 k-points): 13 s (bands at 60 k-points) and 18 s (bands at 157 k-points) on 4 vCPUs (Intel Xeon).", "r²SCAN single point with band energies, 3 runs (8 atoms, 400 k-points): from 6 s (bands at 335 k-points) to 10 s (bands at 320 k-points) on 16 vCPUs (Intel Xeon), summing to 24 s.", "BoltzTraP2, band interpolation and Boltzmann transport, 3 runs (8 atoms, 4 bands): from 4 s (157 irreducible k-points) to 6 s (335 irreducible k-points) on 4 vCPUs (AMD EPYC), summing to 15 s.", "Together these used 9.5 vCPU-minutes."]}}